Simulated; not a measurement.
{"formula": "Zr6Zn5Ga", "space_group": "Immm", "property": "relaxed structure and formation energy", "method": {"name": "r²SCAN", "program": "dft", "known_error": "On alloys and other crystals with few anions or none in our tests, it missed measured formation enthalpies by 0.05 eV per atom and volumes by 1.5% on average. Its competing phases and elements may have used any of our builds. Put on one zero, their energies agreed within 0.13 meV per atom in nine of ten, but about one magnetic run in fifty ended in another state."}, "notes": ["A learned potential took the relaxation's first steps, and DFT finished it. No distortion of lower symmetry was looked for, except any that an order of spins or orbitals brings, so the crystal may be unstable against one.", "The hull is built from a list of measured and predicted phases of these elements, in the same method. Most of those were relaxed by a learned potential and then loosely by DFT, which in a few left the potential's cell as it was.", "In our tests the cohesive energies of 22 transition metals missed by 0.4 eV per atom on average, and a compound carries its elements' errors in proportion.", "The states at the Fermi level are averaged over about 0.1 eV.", "A label such as Zr1 counts that element's sites, in the structure's order.", "The formation energy is relative to ω-Zr (lower in r²SCAN than its usual form), hcp Zn and α-Ga.", "Our list of phases has no other structure of this formula, so none was compared."], "structure": {"cell": {"a": 4.694, "b": 6.688, "c": 14.083}, "sites": [["Zr", "4g", 0, 0.2491, 0], ["Zr", "8l", 0, 0.2504, 0.3334], ["Zn", "2b", 0, 0.5, 0.5], ["Zn", "4i", 0, 0, 0.1671], ["Zn", "4j", 0.5, 0, 0.3302], ["Ga", "2c", 0.5, 0.5, 0]], "relaxed_in": "r²SCAN", "before_relaxation": {"source": "a calculated one from the Alexandria database", "space_group": "Immm", "cell": {"a": 4.716, "b": 6.736, "c": 14.162}, "sites": [["Zr", "4g", 0, 0.2491, 0], ["Zr", "8l", 0, 0.2504, 0.3335], ["Zn", "2b", 0, 0.5, 0.5], ["Zn", "4i", 0, 0, 0.1672], ["Zn", "4j", 0.5, 0, 0.3304], ["Ga", "2c", 0.5, 0.5, 0]]}}, "values": {"formation_energy_eV_per_atom": -0.357, "energy_above_hull_meV_per_atom": 34, "cohesive_energy_eV_per_atom": 4.05, "band_gap_eV": 0.0, "states_at_fermi_level_per_eV_per_atom": 0.53, "unenhanced_sommerfeld_coefficient_mJ_per_K2_per_mol_of_atoms": 1.25, "density_g_per_cm3": 7.09, "volume_Å3_per_atom": 18.42, "magnetic_order": "none", "dimensions_of_bonding": 3, "is_polar": false, "nearest_neighbours_Å": {"Zr–Zn": 2.85, "Zr–Ga": 2.88}, "neighbours": {"Zr1": "6 Zn (4 at 2.88 and 2 at 2.92 Å), 2 Ga at 2.88 Å and 6 Zr (4 at 3.32, 1 at 3.33 and 1 at 3.36 Å)", "Zr2": "7 Zn (1 at 2.85 and 6 at 2.88 Å), 1 Ga at 2.88 Å and 6 Zr (4 at 3.32, 1 at 3.34 and 1 at 3.35 Å)", "Zn1": "8 Zr at 2.88 Å and 4 Zn at 3.32 Å", "Zn2": "8 Zr at 2.88 Å and 6 Zn (2 at 3.28, 2 at 3.32 and 2 at 3.34 Å)", "Zn3": "8 Zr (2 at 2.85, 4 at 2.88 and 2 at 2.92 Å) and 4 Zn (2 at 3.28 and 2 at 3.34 Å)", "Ga": "8 Zr at 2.88 Å [cube]"}, "shortest_distances_of_other_pairs_Å": {"Zn–Ga": 3.34}, "lowest_mixture_of_other_formulas": [{"formula": "ZrZn", "space_group": "Pm-3m", "share_of_atoms": 0.667, "formation_energy_eV_per_atom": -0.322, "structure_is_from": "the Materials Project"}, {"formula": "Zr3Ga2", "space_group": "P4/mbm", "share_of_atoms": 0.208, "formation_energy_eV_per_atom": -0.619, "structure_is_from": "the Materials Project"}, {"formula": "ZrZn2", "space_group": "Fd-3m", "share_of_atoms": 0.125, "formation_energy_eV_per_atom": -0.374, "structure_is_from": "the Materials Project"}], "energy_above_that_mixture_meV_per_atom": 34}, "notes_on_the_results": {"notes": ["The relaxed crystal is itself among the listed phases, one from Alexandria.", "No lower state came from starting with parallel spins."]}, "run_times": {"relaxation_and_ground_state": ["The learned potential PET-MAD, first guess at the structure, which DFT may not use (12 atoms): 18 s on 4 vCPUs (AMD EPYC).", "r²SCAN single point, 4 runs (12 atoms): from 10 s (144 k-points, light settings) to 19 s (48 k-points, spin-polarised) on 4 vCPUs (AMD EPYC), summing to 63 s.", "r²SCAN single point (12 atoms, 432 k-points): 8 s on 16 vCPUs (AMD EPYC).", "r²SCAN relaxation (12 atoms, 200 k-points, 5 steps): 10 s on 16 vCPUs (AMD EPYC).", "r²SCAN single point with band energies (12 atoms, 192 k-points, bands at 175 k-points): 11 s on 16 vCPUs (AMD EPYC).", "Together these used 13 vCPU-minutes."]}}